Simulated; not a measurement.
{"formula": "Ta3RuB7", "space_group": "Cmcm", "property": "electric field gradients and quadrupole couplings", "method": {"name": "r²SCAN", "program": "dft", "known_error": "In our tests on 74 crystals, 83 quadrupole couplings of various elements lay typically 10% from the measured ones, and within 25% four times in five, though small ones can be far off."}, "notes": ["The gradients are for atoms at rest. Vzz is the tensor's principal value of largest size. A coupling is the size of eQVzz/h, for the isotope's tabulated quadrupole moment Q (Stone, IAEA, INDC(NDS)-0833, 2021). A site's number counts its element's sites in the structure's order.", "Spin–orbit coupling is left out, which can move the gradients at and beside Ta. In our tests it moved some heavy elements' by next to nothing, and Bi's in Bi₂Se₃ by over half."], "caution": "Some of these results are doubtful; see the notes after them.", "structure": {"cell": {"a": 3.242, "b": 14.362, "c": 8.869}, "sites": [["Ta", "4c", 0, 0.2487, 0.25], ["Ta", "8f", 0, 0.3911, 0.5549], ["Ru", "4c", 0, 0.4511, 0.25], ["B", "4c", 0, 0.0734, 0.25], ["B", "8f", 0, 0.0136, 0.5914], ["B", "8f", 0, 0.1346, 0.6492], ["B", "8f", 0, 0.2281, 0.5344]], "relaxed_in": "r²SCAN", "starting_structure": "a calculated one from the Alexandria database"}, "values": {"sites": {"Ta1": {"Vzz_1e21_V_per_m2": -7.95, "asymmetry": 0.58, "isotope": "181Ta", "quadrupole_coupling_size_MHz": 610, "highest_NQR_line_MHz": 126}, "Ta2": {"Vzz_1e21_V_per_m2": -8.26, "asymmetry": 0.61, "isotope": "181Ta", "quadrupole_coupling_size_MHz": 633, "highest_NQR_line_MHz": 130}, "Ru": {"Vzz_1e21_V_per_m2": -3.82, "asymmetry": 0.86, "isotope": "101Ru", "quadrupole_coupling_size_MHz": 42.5, "highest_NQR_line_MHz": 11.5}, "B1": {"Vzz_1e21_V_per_m2": 0.4, "asymmetry": 0.35, "Vzz_axis": "along b", "isotope": "11B", "quadrupole_coupling_size_MHz": 0.396, "highest_NQR_line_MHz": 0.202}, "B2": {"Vzz_1e21_V_per_m2": -0.44, "asymmetry": 0.87, "Vzz_axis": "at 12° to its shortest bond (to B)", "isotope": "11B", "quadrupole_coupling_size_MHz": 0.437, "highest_NQR_line_MHz": 0.245}, "B3": {"Vzz_1e21_V_per_m2": -0.44, "asymmetry": 0.23, "Vzz_axis": "towards a neighbouring B", "isotope": "11B", "quadrupole_coupling_size_MHz": 0.431, "highest_NQR_line_MHz": 0.217}, "B4": {"Vzz_1e21_V_per_m2": -0.7, "asymmetry": 0.09, "Vzz_axis": "at 15° to its shortest bond (to B)", "isotope": "11B", "quadrupole_coupling_size_MHz": 0.688, "highest_NQR_line_MHz": 0.344}}}, "ground_state": {"method": "r²SCAN", "program": "dft", "energy_above_hull_meV_per_atom": 113, "magnetic_order": "none"}, "notes_on_the_results": {"notes": ["By Löwdin's projections, B2's p orbital along the axis of Vzz holds 0.87 electrons, and the two across it 0.88 each on average; B3's p orbital along the axis of Vzz holds 0.87 electrons, and the two across it 0.87 each on average; B4's p orbital along the axis of Vzz holds 0.90 electrons, and the two across it 0.87 each on average. These counts move charge from anions to cations, so they compare only between sites with like neighbours, and to about 0.03 electron. In our tests an imbalance of under 0.2 electron followed the gradient poorly.", "At Ta1, Ta2 and Ru, a coarser mesh of k-points may change the gradient by up to a quarter, or by 0.04 × 10²¹ V/m² where it is small.", "Where the asymmetry is near 1, Vzz's sign and axis say little."]}, "run_times": {"this_property": ["r²SCAN single point with electric field gradients, 2 runs (22 atoms): 9 s (450 k-points) and 22 s (960 k-points) on 16 vCPUs (Intel Xeon).", "r²SCAN single point (22 atoms, 450 k-points): 25 s on 16 vCPUs (Intel Xeon).", "Together these used 15 vCPU-minutes."]}}